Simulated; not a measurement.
{"formula": "MgCo2Si", "space_group": "P4/mmm", "property": "relaxed structure and formation energy", "method": {"name": "r²SCAN", "program": "dft", "known_error": "On magnetic metals in our tests, it missed measured formation enthalpies by 0.08 eV per atom and volumes by 2% on average. Its competing phases and elements may have used one too. Put on one zero, their energies agreed within 0.13 meV per atom in nine of ten, but about one magnetic run in fifty ended in another state."}, "notes": ["A learned potential took the relaxation's first steps, and DFT finished it. No distortion of lower symmetry was looked for, except any that an order of spins or orbitals brings, so the crystal may be unstable against one.", "The hull is built from a list of measured and predicted phases of these elements, in the same method. Most of those were relaxed by a learned potential and then loosely by DFT, which in a few left the potential's cell as it was.", "In our tests the cohesive energies of 22 transition metals missed by 0.4 eV per atom on average, and a compound carries its elements' errors in proportion.", "The states at the Fermi level are averaged over about 0.1 eV.", "The formation energy is relative to hcp Mg, ferromagnetic fcc Co (lower in r²SCAN than its usual form) and diamond Si.", "r²SCAN puts the magnetic metals Cr, Fe and Co too low in energy beside many of their compounds, so one that has been made can seem unstable, most of all where that element is among its competing phases. In our tests, the formation energies of CoSb, Co₂P, Zr₂Co, HfCo₂, FeGe, FeSi and Cr₃Si lay about 0.1 to 0.2 eV per atom above measured ones, but those of Pt's alloys with Cr or Fe (CrPt₃, FePt, FePt₃ and Fe₃Pt) lay about as far below.", "r²SCAN can give a metal moments that are too large, or that the real one lacks, and can choose the wrong order."], "structure": {"cell": {"a": 2.782, "c": 6.083}, "sites": [["Mg", "1a", 0, 0, 0], ["Co", "2h", 0.5, 0.5, 0.288], ["Si", "1b", 0, 0, 0.5]], "relaxed_in": "r²SCAN", "before_relaxation": {"source": "a calculated one from the Alexandria database", "space_group": "P4/mmm", "cell": {"a": 2.797, "c": 6.178}, "sites": [["Mg", "1a", 0, 0, 0], ["Co", "2h", 0.5, 0.5, 0.2897], ["Si", "1b", 0, 0, 0.5]]}}, "values": {"formation_energy_eV_per_atom": -0.209, "energy_above_hull_meV_per_atom": 60, "cohesive_energy_eV_per_atom": 4.17, "band_gap_eV": 0.0, "states_at_fermi_level_per_eV_per_atom": 0.23, "unenhanced_sommerfeld_coefficient_mJ_per_K2_per_mol_of_atoms": 0.53, "density_g_per_cm3": 6.01, "volume_Å3_per_atom": 11.77, "magnetic_order": "antiferromagnetic", "kind_of_order_is_decided_in_this_method": true, "net_moment_μB_per_formula_unit": 0.0, "dimensions_of_bonding": 3, "is_polar": false, "nearest_neighbours_Å": {"Co–Si": 2.35, "Mg–Co": 2.63}, "neighbours": {"Mg": "8 Co at 2.63 Å and 4 Mg at 2.78 Å", "Co": "4 Si at 2.35 Å, 5 Co (1 at 2.58 and 4 at 2.78 Å) and 4 Mg at 2.63 Å", "Si": "8 Co at 2.35 Å [cube]"}, "shortest_distances_of_other_pairs_Å": {"Si–Si": 2.78, "Mg–Si": 3.04}, "lowest_mixture_of_other_formulas": [{"formula": "Mg2Co3Si", "space_group": "R-3m", "share_of_atoms": 0.75, "formation_energy_eV_per_atom": -0.199, "structure_is_by_analogy": true}, {"formula": "CoSi", "space_group": "P2_13", "share_of_atoms": 0.25, "formation_energy_eV_per_atom": -0.479, "structure_is_from": "the Materials Project"}], "energy_above_that_mixture_meV_per_atom": 60}, "notes_on_the_results": {"notes": ["Another structure of this formula, one from the Materials Project in space group Fm-3m, lies 5 meV per atom above the crystal, which counts as a tie, and its volume is about 4% smaller.", "The relaxed crystal is itself among the listed phases, one from Alexandria.", "Its electrons could fill whole bands, but these overlap the next by at least 1.25 eV."]}, "run_times": {"relaxation_and_ground_state": ["The learned potential PET-OMat, first guess at the structure, which DFT may not use (4 atoms): 8 s on 4 vCPUs (AMD EPYC).", "r²SCAN single point, 16 runs: from 5 s (4 atoms, 968 k-points, light settings) to 18 s (8 atoms, 500 k-points, spin-polarised, light settings) on 4 vCPUs (AMD EPYC), summing to 2.8 min.", "r²SCAN single point, 3 runs (spin-polarised): from 8 s (8 atoms, 2,268 k-points) to 19 s (16 atoms, 256 k-points, light settings) on 16 vCPUs (AMD EPYC), summing to 39 s.", "r²SCAN relaxation (4 atoms, 768 k-points, spin-polarised, 5 steps): 13 s on 4 vCPUs (AMD EPYC).", "r²SCAN relaxation, 4 runs (spin-polarised): from 8 s (8 atoms, 384 k-points, 7 steps) to 21 s (4 atoms, 4,536 k-points, 6 steps) on 16 vCPUs (AMD EPYC), summing to 58 s.", "r²SCAN single point (4 atoms, 968 k-points, spin-polarised, light settings): 23 s on 4 vCPUs (AMD EPYC).", "r²SCAN single point with band energies (8 atoms, 2,268 k-points, bands at 233 k-points, spin-polarised): 14 s on 16 vCPUs (AMD EPYC).", "Together these used 44 vCPU-minutes."]}}